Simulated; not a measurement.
{"formula": "Ag2ZnAl", "space_group": "Imm2", "property": "Bader charges", "method": {"name": "r²SCAN, with Bader's analysis of the density", "program": "our DFT code", "known_error": "In our tests on over 100 crystals, our DFT code's and VASP's mean charges of an element differed by 0.01 e in the median, and by about 0.3 e at most, in perchlorates, where our DFT code's match a calculation with all the electrons."}, "notes": ["Sites are numbered by element in the order of the structure's list, and are given only where an element's atoms differ by 0.05 e or more.", "A Bader charge is not an oxidation state: in a salt it's usually smaller, and in an alloy it also counts how the atoms share the space.", "Our own script averages the atoms' charges, and gives any maximum of the density on a bond between two like atoms of a non-metal or metalloid to those atoms.", "Electrons between the atoms, as in an electride, count as an atom's unless the density has a maximum there."], "structure": {"cell": {"a": 3.118, "b": 4.479, "c": 9.053}, "sites": [["Ag", "2a", 0, 0, 0], ["Ag", "2b", 0, 0.5, 0.2362], ["Zn", "2a", 0, 0, 0.4902], ["Al", "2b", 0, 0.5, 0.747]], "relaxed_in": "r²SCAN", "starting_structure": "a calculated one from the Alexandria database"}, "values": {"mean_charges_e": {"Ag": -0.57, "Zn": 0.05, "Al": 1.1}, "charges_of_unlike_sites_e": {"Ag1": -0.46, "Ag2": -0.68}, "mean_basin_volumes_Å3": {"Ag": 19.0, "Zn": 14.3, "Al": 10.9}}, "ground_state": {"method": "r²SCAN", "program": "our DFT code", "energy_above_hull_meV_per_atom": 31, "magnetic_order": "none"}, "run_times": {"this_property": ["Our DFT code, r²SCAN single point with Bader charges (4 atoms, 3,456 k-points): 83 s on 4 vCPUs (Intel Xeon)."]}}